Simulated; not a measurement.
{"formula": "Pb4Ga4GeS12", "space_group": "P-42_1c", "property": "spin–orbit splittings at the band edges", "method": {"name": "r²SCAN with spin–orbit coupling", "program": "dft", "known_error": "In our tests on 11 semiconductors with no atom heavier than tellurium, r²SCAN's split-off energies were typically 5% under the measured ones (in Carrier and Wei, arXiv:cond-mat/0403409), while its gaps are usually too narrow, and its spin splittings have had only one test against measurement (Sakano et al., arXiv:1205.3005)."}, "notes": ["The bands, and so the gap, were made self-consistent with spin–orbit coupling, with no atom moved.", "The ground state's gap with the coupling is from another run, whose band edges were sought in another way.", "Coordinates of k are in the reciprocal axes of the conventional cell.", "The remaining notes are on the crystal's structure and ground state.", "The gap in r²SCAN is typically 20 to 30% too narrow, by our tests.", "With spin–orbit coupling a gap in r²SCAN is usually too narrow, so it needn't be nearer the real one than the gap without."], "caution": "The crystal's structure or ground state is in some doubt; see the notes after the results.", "values": {"r²SCAN_gap_without_the_coupling_eV": 2.68, "r²SCAN_gap_with_the_coupling_eV": 2.36, "valence_top_at": "Γ", "conduction_bottom_at": "near k = (0.29, 0.29, 0.44)", "valence_spin_splitting_meV": 0, "valence_spin_splitting_coefficient_α_eV_Å": "under 0.05", "conduction_spin_splitting_meV": 110}, "measured": ["Measured: band gap 2.28 eV (optical absorption edge).", "Measured: band gap 2.35 eV (optical spectrum)."], "structure": {"cell": {"a": 12.782, "c": 6.21}, "sites": [["Pb", "8e", 0.0079, 0.3166, 0.4057], ["Ga", "8e", 0.148, 0.764, 0.957], ["Ge", "2a", 0, 0, 0], ["S", "8e", 0.019, 0.6406, 0.9652], ["S", "8e", 0.0923, 0.0966, 0.2294], ["S", "8e", 0.1898, 0.7943, 0.3092]], "relaxed_in": "r²SCAN", "starting_structure": "a measured one from the Crystallography Open Database"}, "ground_state": {"method": "r²SCAN", "program": "dft", "energy_above_hull_meV_per_atom": 6, "magnetic_order": "none"}, "notes_on_the_results": {"notes": ["Without the coupling, neither edge is a threefold level that lies clear of the other bands, so no split-off energy is given.", "Spins at the valence edge: the band's two branches lie within 1 meV of each other. Near Γ they have no splitting that is linear in k, or one with a coefficient under 0.05 eV Å. The fit gives about 0.037, which is too small to be resolved here.", "Spins at the conduction edge: the next level's spin isn't opposed to the edge's. The edge and the nearest level with an opposed spin lie 111 meV apart. The edge lies 0.158 Å⁻¹ from A, where time reversal makes them meet, and 41 meV lower than the band there. At A the level is fourfold, or nearly, so no one linear coefficient describes it.", "The remaining notes are on the crystal's structure and ground state.", "The ground state's band edges weren't searched for again with spin–orbit coupling, so its gap with that may be too wide."]}, "run_times": {"this_property": ["r²SCAN+SOC single point with band energies (42 atoms, 12 k-points, with a search for the band edges over many further k-points): 5.4 min on 16 vCPUs (AMD EPYC)."]}}